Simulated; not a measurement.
{"material": "monolayer WSi₂N₄ on Ti₃C₂Cl₂", "family": "contacts to monolayer semiconductors", "design": {"channel": "WSi2N4", "contact": "Ti3C2Cl2", "face": null}, "system": "monolayer WSi₂N₄ on Ti₃C₂Cl₂", "channel": "WSi₂N₄", "contact": "Ti₃C₂Cl₂", "contact_structure": "chlorine-ended MXene", "contact_face": "(0001)", "method": "One unstrained sheet on a slab of the contact, relaxed in r²SCAN+rVV10 by our DFT code, with 0.1 eV of Gaussian smearing, from a structure that the learned potential PET-MAD had chosen and relaxed. The free sheet's HSE06 band edges, with spin–orbit shifts from r²SCAN in VASP, are placed by the electrostatic potential at the sheet's innermost atoms. The values are the cells' weighted mean.", "check_against_measurements": {"summary": "Against published spectra of 18 monolayers on clean conductors (such as those of Bruix et al.), hole barriers were 0.20 eV off (root mean square, and 0.64 at worst), and the change from one channel to another 0.13 eV off, while three monolayer transistors' electron barriers (Xing et al. and Liu et al.) were 0.16 to 0.63 eV under the calculated ones. The change from one contact to another is much less sure: in those spectra it was 0.23 eV off, no better than predicting no change (0.20), and in devices, mostly of thicker flakes that were calculated as one sheet, it was 0.34 eV off against 0.42, a gain that rests on one laboratory's series, with only 5 of 14 large calculated changes measured at half their size or more. One more measured contact gave no result, as its relaxation didn't settle. A later comparison, with one spectrum each of MoSSe, WSSe, PtTe₂, phosphorene, arsenene and PbI₂ (such as that of Sakano et al.), was worse: their hole barriers were 0.38 eV off (0.73 for phosphorene), and a change of channel 0.41 eV, against 0.73 for predicting none. Beyond those, only the dichalcogenides of Mo and W, PtSe₂, InSe and GaSe were compared. The other properties, the metallic compounds and most of the other contacts weren't.", "properties": {"electron barrier": {"bar": "missed, with an error of 0.23 eV in a change of contact in spectra, against 0.20 for predicting no change, though it met the bar in devices and, over all the spectra, for a change of channel", "least_change_taken_as_resolved": "0.45 eV"}, "hole barrier": {"bar": "missed, with an error of 0.23 eV in a change of contact in spectra, against 0.20 for predicting no change, though it met the bar in devices and, over all the spectra, for a change of channel", "least_change_taken_as_resolved": "0.45 eV"}}, "failed": {"a barrier's change between two contacts, against spectra": "an error in a change of 0.23 eV, against a bar of 0.40 and 0.20 for predicting no change, though it beat that against devices"}}, "limits": "This is an ideal, clean and static contact to an undoped sheet, unlike a metal that is evaporated straight onto one. The free sheet's edges are moved rigidly, which leaves out the contact's screening of the gap and the mixing of their states. Barriers read from transistors can be far lower. Only pure Fe, Co and Ni have spin, and no charge density wave is looked for, though a contact's free top layer can relax into one. The sheet can shift one thin slab's work function by up to about 0.3 eV.", "definitions": "The electron barrier is the sheet's conduction edge less the Fermi level, and the hole barrier the Fermi level less its valence edge. The spacing is between the two facing planes of atoms. The work of separation parts the two without letting either relax.", "free_sheet": {"structure": "MoSi₂N₄ type (α₁)", "lattice_A": [2.892, 2.892], "ionisation_energy_eV": 5.548, "electron_affinity_eV": 2.854}, "values": {"electron_barrier_eV": 1.876, "hole_barrier_eV": 0.818, "work_function_of_slab_underside_eV": 4.749, "vacuum_level_change_on_adding_sheet_eV": -0.018, "rigid_work_of_separation_J_per_m2": 0.292, "spacing_between_outer_planes_A": 3.262}, "cells": [{"contact_thickness": "1 layer", "contact_strains": [0.0334, 0.0334], "area_A2": 65.18, "weight": 1, "values": {"electron_barrier_eV": 1.876, "hole_barrier_eV": 0.818, "work_function_of_slab_underside_eV": 4.749, "vacuum_level_change_on_adding_sheet_eV": -0.018, "rigid_work_of_separation_J_per_m2": 0.292, "spacing_between_outer_planes_A": 3.262}, "largest_force_eV_per_A": 0.018, "structure_from_learned_potential": {"cell_A": [[8.676, 0.0, 0.0], [-4.338, 7.513, 0.0], [0.0, 0.0, 32.103]], "symbols": ["W", "N", "Si", "N", "N", "Si", "N", "W", "N", "Si", "N", "N", "Si", "N", "W", "N", "Si", "N", "N", "Si", "N", "W", "N", "Si", "N", "N", "Si", "N", "W", "N", "Si", "N", "N", "Si", "N", "W", "N", "Si", "N", "N", "Si", "N", "W", "N", "Si", "N", "N", "Si", "N", "W", "N", "Si", "N", "N", "Si", "N", "W", "N", "Si", "N", "N", "Si", "N", "Cl", "Cl", "Cl", "Cl", "Cl", "Cl", "Cl", "Ti", "Ti", "Ti", "Ti", "Ti", "Ti", "Ti", "C", "C", "C", "C", "C", "C", "C", "Ti", "Ti", "Ti", "Ti", "Ti", "Ti", "Ti", "C", "C", "C", "C", "C", "C", "C", "Ti", "Ti", "Ti", "Ti", "Ti", "Ti", "Ti", "Cl", "Cl", "Cl", "Cl", "Cl", "Cl", "Cl"], "positions_A": [[0.761, 3.178, 21.599], [0.76, 4.848, 22.869], [0.76, 4.846, 24.595], [2.207, 4.012, 25.102], [0.76, 4.846, 20.33], [0.76, 4.846, 18.601], [2.205, 4.013, 18.099], [-0.685, 5.682, 21.599], [-0.686, 7.352, 22.87], [-0.686, 7.35, 24.595], [0.761, 6.516, 25.103], [-0.686, 7.353, 20.333], [-0.686, 7.354, 18.605], [0.758, 6.518, 18.11], [-2.132, 8.187, 21.599], [-2.132, 9.856, 22.869], [-2.132, 9.854, 24.594], [-0.685, 9.021, 25.103], [-2.132, 9.857, 20.33], [-2.131, 9.857, 18.6], [-0.682, 9.025, 18.107], [3.653, 3.178, 21.598], [3.652, 4.847, 22.868], [3.652, 4.846, 24.594], [5.098, 4.012, 25.102], [3.652, 4.846, 20.328], [3.654, 4.845, 18.596], [5.102, 4.012, 18.098], [2.207, 5.682, 21.599], [2.206, 7.352, 22.87], [2.206, 7.35, 24.595], [3.653, 6.516, 25.102], [2.207, 7.351, 20.333], [2.207, 7.349, 18.605], [3.651, 6.515, 18.101], [0.761, 8.187, 21.6], [0.76, 9.857, 22.869], [0.76, 9.854, 24.595], [2.207, 9.02, 25.103], [0.762, 9.857, 20.332], [0.765, 9.857, 18.603], [2.21, 9.018, 18.107], [6.545, 3.179, 21.598], [6.544, 4.848, 22.868], [6.544, 4.846, 24.594], [7.99, 4.012, 25.102], [6.545, 4.848, 20.328], [6.546, 4.849, 18.596], [7.99, 4.012, 18.099], [5.098, 5.682, 21.597], [5.098, 7.352, 22.869], [5.098, 7.35, 24.594], [6.544, 6.516, 25.102], [5.097, 7.352, 20.328], [5.097, 7.352, 18.598], [6.544, 6.521, 18.101], [3.653, 8.187, 21.599], [3.652, 9.856, 22.869], [3.652, 9.854, 24.594], [5.098, 9.02, 25.102], [3.653, 9.857, 20.33], [3.655, 9.856, 18.6], [5.1, 9.022, 18.098], [0.0, 0.0, 14.872], [3.092, 1.063, 14.869], [0.619, 3.218, 14.878], [-1.86, 5.36, 14.873], [6.188, 2.151, 14.869], [3.715, 4.294, 14.874], [1.246, 6.439, 14.865], [3.1, 6.082, 13.195], [-2.479, 7.154, 13.195], [-0.619, 1.79, 13.197], [5.576, 3.935, 13.195], [4.957, 0.715, 13.194], [2.477, 2.861, 13.197], [0.001, 5.006, 13.196], [6.817, 0.358, 12.196], [1.239, 1.43, 12.196], [-1.238, 3.576, 12.196], [4.958, 5.723, 12.195], [4.337, 2.503, 12.196], [1.86, 4.649, 12.196], [-0.619, 6.796, 12.196], [-0.001, 0.001, 10.936], [3.097, 1.074, 10.935], [0.619, 3.22, 10.936], [-1.86, 5.367, 10.936], [6.196, 2.147, 10.935], [3.717, 4.294, 10.936], [1.238, 6.44, 10.935], [3.098, 6.082, 9.678], [-2.479, 7.156, 9.678], [-0.62, 1.789, 9.678], [5.577, 3.936, 9.678], [4.958, 0.716, 9.678], [2.479, 2.862, 9.678], [0.0, 5.009, 9.678], [6.816, 0.358, 8.669], [1.239, 1.431, 8.669], [-1.239, 3.578, 8.669], [4.958, 5.724, 8.669], [4.338, 2.504, 8.669], [1.859, 4.651, 8.669], [-0.62, 6.798, 8.669], [0.0, 0.0, 7.0], [3.098, 1.073, 7.0], [0.62, 3.22, 7.0], [-1.859, 5.367, 7.0], [6.197, 2.147, 7.0], [3.718, 4.293, 7.0], [1.239, 6.44, 7.0]]}, "structure_after_dft": {"cell_A": [[8.676, 0.0, 0.0], [-4.338, 7.513, 0.0], [0.0, 0.0, 32.103]], "symbols": ["W", "N", "Si", "N", "N", "Si", "N", "W", "N", "Si", "N", "N", "Si", "N", "W", "N", "Si", "N", "N", "Si", "N", "W", "N", "Si", "N", "N", "Si", "N", "W", "N", "Si", "N", "N", "Si", "N", "W", "N", "Si", "N", "N", "Si", "N", "W", "N", "Si", "N", "N", "Si", "N", "W", "N", "Si", "N", "N", "Si", "N", "W", "N", "Si", "N", "N", "Si", "N", "Cl", "Cl", "Cl", "Cl", "Cl", "Cl", "Cl", "Ti", "Ti", "Ti", "Ti", "Ti", "Ti", "Ti", "C", "C", "C", "C", "C", "C", "C", "Ti", "Ti", "Ti", "Ti", "Ti", "Ti", "Ti", "C", "C", "C", "C", "C", "C", "C", "Ti", "Ti", "Ti", "Ti", "Ti", "Ti", "Ti", "Cl", "Cl", "Cl", "Cl", "Cl", "Cl", "Cl"], "positions_A": [[0.751, 3.168, 21.596], [0.751, 4.838, 22.846], [0.751, 4.838, 24.581], [2.197, 4.003, 25.074], [0.751, 4.837, 20.345], [0.751, 4.837, 18.611], [2.196, 4.003, 18.116], [-0.695, 5.672, 21.596], [-0.695, 7.342, 22.846], [-0.695, 7.342, 24.581], [0.751, 6.507, 25.074], [-0.695, 7.343, 20.347], [-0.695, 7.344, 18.614], [0.749, 6.508, 18.125], [-2.141, 8.177, 21.596], [-2.141, 9.847, 22.846], [-2.141, 9.846, 24.58], [-0.695, 9.012, 25.074], [-2.141, 9.847, 20.344], [-2.14, 9.847, 18.61], [-0.692, 9.013, 18.123], [3.643, 3.168, 21.595], [3.643, 4.838, 22.846], [3.643, 4.838, 24.58], [5.089, 4.003, 25.074], [3.643, 4.837, 20.343], [3.644, 4.837, 18.609], [5.091, 4.002, 18.116], [2.197, 5.672, 21.596], [2.197, 7.342, 22.846], [2.197, 7.342, 24.581], [3.643, 6.507, 25.074], [2.197, 7.341, 20.346], [2.197, 7.341, 18.614], [3.642, 6.506, 18.117], [0.751, 8.177, 21.596], [0.752, 9.847, 22.846], [0.751, 9.846, 24.581], [2.197, 9.012, 25.074], [0.752, 9.847, 20.346], [0.753, 9.847, 18.612], [2.199, 9.009, 18.123], [6.535, 3.168, 21.595], [6.535, 4.838, 22.846], [6.535, 4.838, 24.58], [7.981, 4.003, 25.074], [6.535, 4.838, 20.343], [6.536, 4.839, 18.609], [7.981, 4.003, 18.116], [5.089, 5.672, 21.594], [5.089, 7.342, 22.846], [5.089, 7.342, 24.58], [6.535, 6.507, 25.074], [5.088, 7.342, 20.344], [5.088, 7.342, 18.609], [6.535, 6.51, 18.118], [3.643, 8.177, 21.596], [3.643, 9.846, 22.846], [3.643, 9.846, 24.58], [5.089, 9.012, 25.074], [3.644, 9.847, 20.344], [3.644, 9.846, 18.61], [5.09, 9.012, 18.115], [0.001, 0.002, 14.858], [3.095, 1.068, 14.854], [0.621, 3.22, 14.86], [-1.858, 5.364, 14.858], [6.193, 2.152, 14.854], [3.718, 4.294, 14.859], [1.245, 6.441, 14.852], [3.099, 6.082, 13.19], [-2.479, 7.155, 13.19], [-0.619, 1.79, 13.191], [5.577, 3.936, 13.19], [4.957, 0.716, 13.189], [2.478, 2.862, 13.191], [0.0, 5.008, 13.19], [6.817, 0.358, 12.196], [1.239, 1.431, 12.196], [-1.239, 3.578, 12.196], [4.958, 5.724, 12.196], [4.337, 2.505, 12.196], [1.859, 4.651, 12.196], [-0.62, 6.797, 12.196], [-0.0, 0.0, 10.943], [3.098, 1.074, 10.943], [0.62, 3.22, 10.943], [-1.859, 5.367, 10.943], [6.197, 2.147, 10.943], [3.718, 4.293, 10.943], [1.24, 6.44, 10.943], [3.098, 6.082, 9.69], [-2.479, 7.156, 9.69], [-0.62, 1.789, 9.69], [5.577, 3.936, 9.69], [4.958, 0.716, 9.69], [2.479, 2.862, 9.69], [0.0, 5.009, 9.69], [6.816, 0.358, 8.696], [1.239, 1.431, 8.696], [-1.239, 3.578, 8.696], [4.958, 5.724, 8.696], [4.338, 2.504, 8.696], [1.859, 4.651, 8.696], [-0.62, 6.798, 8.696], [0.0, 0.0, 7.029], [3.098, 1.073, 7.029], [0.62, 3.22, 7.029], [-1.859, 5.367, 7.029], [6.197, 2.147, 7.029], [3.718, 4.293, 7.029], [1.239, 6.44, 7.029]]}}], "run_times": ["starting structure from the learned potential PET-MAD (112 atoms): 40 s on 16 vCPUs (AMD EPYC).", "r²SCAN+rVV10 relaxation in our DFT code (112 atoms): 259 s on 60 vCPUs (AMD EPYC).", "r²SCAN+rVV10 single point in our DFT code (112 atoms): 198 s on 60 vCPUs (Intel Xeon).", "r²SCAN+rVV10 single points on the whole and its two parts in our DFT code (112 atoms): 137 s on 60 vCPUs (Intel Xeon)."]}